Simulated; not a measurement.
{"formula": "PdSiS", "space_group": "Pca2_1", "property": "Bader charges", "method": {"name": "r²SCAN, with Bader's analysis of the density", "program": "our DFT code", "known_error": "In our tests on over 100 crystals, our DFT code's and VASP's mean charges of an element differed by 0.01 e in the median, and by about 0.3 e at most, in perchlorates, where our DFT code's match a calculation with all the electrons."}, "notes": ["A Bader charge is not an oxidation state: in a salt it's usually smaller, and in an alloy it also counts how the atoms share the space.", "Our own script averages the atoms' charges, and gives any maximum of the density on a bond between two like atoms of a non-metal or metalloid to those atoms."], "values": {"mean_charges_e": {"Pd": -0.44, "Si": 1.36, "S": -0.91}, "mean_basin_volumes_Å3": {"Pd": 18.1, "Si": 11.5, "S": 19.8}}, "structure": {"cell": {"a": 5.803, "b": 5.93, "c": 5.735}, "sites": [["Pd", "4a", 0.0128, 0.2396, 0], ["Si", "4a", 0.1024, 0.1325, 0.3948], ["S", "4a", 0.1123, 0.6414, 0.1029]], "relaxed_in": "r²SCAN", "starting_structure": "a calculated one from the Alexandria database"}, "ground_state": {"method": "r²SCAN", "program": "our DFT code", "energy_above_hull_meV_per_atom": 154, "magnetic_order": "none"}, "notes_on_the_results": {"notes": ["The remaining notes are on the crystal's structure and ground state.", "At its size, the gap in r²SCAN is typically 20 to 40% too narrow, by our tests, and can be under half the real one."]}, "run_times": {"this_property": ["Our DFT code, r²SCAN single point with Bader charges (12 atoms, 200 k-points): 38 s on 4 vCPUs (Intel Xeon)."]}}